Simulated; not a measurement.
{"series": "Loss of OEt from Ti(OEt)ₙCp₄₋ₙ as a radical, in the gas", "what_changes": "the number of OEt ligands, n", "about": "These values are gathered from the members' own records, and the series may have further members that aren't given here. A pair of members is compared in the methods that have both. The methods disagree on it if two put it in opposite orders, each by more than any stated margin, and it's otherwise too close to tell if one is within that margin. Signs are counted likewise. A percentage is null where the mean size is within the margin. Agreement between methods doesn't show that they're right.", "quantities": [{"quantity": "the reaction's enthalpy at 298 K, in kJ/mol", "methods_and_checks": ["Single points, in Gaussian bases, on PBE0-D3(BJ) structures, with shared vibrational and spin–orbit terms. CCSD(T) is in a triple-zeta basis, with MP2's correction to quadruple zeta. A member may never have been made. The check that follows covers only the members that are marked as within it. On 30 measured transition metals' bond enthalpies (nearly all to F, Cl or methyl, and none of them to Zr or Hf), ωB97M-V is off by a mean of 18 kJ/mol (4.8%), and passes the marks that were set beforehand."], "members": [{"member": "TiCp2(OEt)2", "note": "ωB97M-V's reaction energy is 44 kJ/mol below CCSD(T)'s 320 (both electronic), so the main value is unsure.", "ωB97M-V": 260.7, "PBE0-D3(BJ)": 258.7, "r²SCAN-D4": 286.5, "ωB97M(2)": 297.9, "CCSD(T)": 304.7}, {"member": "TiCp(OEt)3", "note": "ωB97M-V's reaction energy is 37 kJ/mol below CCSD(T)'s 383 (both electronic), so the main value is unsure.", "ωB97M-V": 330.8, "PBE0-D3(BJ)": 330.9, "r²SCAN-D4": 355.7, "ωB97M(2)": 359.4, "CCSD(T)": 367.9}, {"member": "Ti(OEt)4", "note": "ωB97M-V's reaction energy is 30 kJ/mol below CCSD(T)'s 420 (both electronic), so the main value is unsure.", "ωB97M-V": 375.5, "PBE0-D3(BJ)": 374.8, "r²SCAN-D4": 395.2, "ωB97M(2)": 396.0, "CCSD(T)": 405.7}], "agreement": {"margin": 4.0, "all methods": {"on_each_member's_sign": {"agree": 3, "disagree": 0}, "on_each_pair's_order": {"agree": 3, "disagree": 0}}, "PBE0-D3(BJ) against ωB97M-V": {"on_each_member's_sign": {"agree": 3, "disagree": 0}, "on_each_pair's_order": {"agree": 3, "disagree": 0}, "mean_difference": -0.867, "mean_absolute_difference_as_percent_of_the_mean_size": 0.3, "mean_absolute_difference_in_changes_between_members_as_percent_of_their_mean_size": 1.8}, "r²SCAN-D4 against ωB97M-V": {"on_each_member's_sign": {"agree": 3, "disagree": 0}, "on_each_pair's_order": {"agree": 3, "disagree": 0}, "mean_difference": 23.5, "mean_absolute_difference_as_percent_of_the_mean_size": 7.3, "mean_absolute_difference_in_changes_between_members_as_percent_of_their_mean_size": 5.3}, "ωB97M(2) against ωB97M-V": {"on_each_member's_sign": {"agree": 3, "disagree": 0}, "on_each_pair's_order": {"agree": 3, "disagree": 0}, "mean_difference": 28.8, "mean_absolute_difference_as_percent_of_the_mean_size": 8.9, "mean_absolute_difference_in_changes_between_members_as_percent_of_their_mean_size": 14.5}, "CCSD(T) against ωB97M-V": {"on_each_member's_sign": {"agree": 3, "disagree": 0}, "on_each_pair's_order": {"agree": 3, "disagree": 0}, "mean_difference": 37.1, "mean_absolute_difference_as_percent_of_the_mean_size": 11.5, "mean_absolute_difference_in_changes_between_members_as_percent_of_their_mean_size": 12.0}}}, {"quantity": "the length of the bond that breaks, in Å", "methods_and_checks": ["Relaxed in PBE0-D3(BJ), in the DFT code. On 33 measured gas-phase bond lengths, PBE0-D3(BJ) is off by a mean of 0.009 Å (0.5%), and passes the marks that were set beforehand."], "members": [{"member": "TiCp2(OEt)2", "PBE0-D3(BJ)": 1.86}, {"member": "TiCp(OEt)3", "PBE0-D3(BJ)": 1.808}, {"member": "Ti(OEt)4", "PBE0-D3(BJ)": 1.797}]}]}